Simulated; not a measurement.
{"formula": "Sc7In", "space_group": "Fm-3m", "property": "electric field gradients and quadrupole couplings", "method": {"name": "r²SCAN", "program": "dft", "known_error": "In our tests on 74 crystals, 83 quadrupole couplings of various elements lay typically 10% from the measured ones, and within 25% four times in five, though small ones can be far off."}, "notes": ["The gradients are for atoms at rest. Vzz is the tensor's principal value of largest size. A coupling is the size of eQVzz/h, for the isotope's tabulated quadrupole moment Q (Stone, IAEA, INDC(NDS)-0833, 2021). A site's number counts its element's sites in the structure's order.", "Spin–orbit coupling is left out, which can move the gradients at and beside In. In our tests it moved some heavy elements' by next to nothing, and Bi's in Bi₂Se₃ by over half."], "values": {"sites": {"Sc1": {"Vzz_1e21_V_per_m2": 0.0}, "Sc2": {"Vzz_1e21_V_per_m2": -1.29, "asymmetry": 0.7, "Vzz_axis": "along ⟨110⟩ (towards a neighbouring Sc)", "isotope": "45Sc", "quadrupole_coupling_size_MHz": 6.88, "highest_NQR_line_MHz": 1.4}, "In": {"Vzz_1e21_V_per_m2": 0.0}}}, "structure": {"cell": {"a": 9.185}, "sites": [["Sc", "4a", 0, 0, 0], ["Sc", "24d", 0, 0.25, 0.25], ["In", "4b", 0.5, 0.5, 0.5]], "relaxed_in": "r²SCAN", "starting_structure": "a calculated one from the Alexandria database"}, "ground_state": {"method": "r²SCAN", "program": "dft", "energy_above_hull_meV_per_atom": 99, "magnetic_order": "none"}, "run_times": {"this_property": ["r²SCAN single point with electric field gradients, 2 runs (8 atoms): 10 s (1,024 k-points) and 18 s (13×13×13 k-mesh) on 4 vCPUs (AMD EPYC)."]}}